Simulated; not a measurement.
{"formula": "Au8Zn3Al2", "space_group": "Cmmm", "property": "orbital make-up of the electronic states", "method": {"name": "r²SCAN, with Löwdin's projections of the states", "program": "our DFT code", "known_error": "In our tests on 61 crystals, our DFT code and VASP agreed within 0.05 eV on a centre and 1 point on a share nine times in ten, but another choice of orbitals often changes a share by 10 to 60% of itself, and typically moves a centre by 0.1 eV, or by 0.3 for an early metal's d and 0.7 for a metal's p."}, "notes": ["Our DFT code projects the states on free atoms' orbitals, made orthogonal by Löwdin's method, and our own script averages over energy, so counts and shares are approximate.", "A shell's centre is the mean energy of the middle 80% of its filled states, over all its element's atoms, and its marks are the means around their 10% and 90% points. Its count includes its share of the bonds, so a formally empty shell has one too.", "In our tests against measurement (in arXiv:1505.05245 and arXiv:2007.11150), r²SCAN put the d states of Zn and Cd 1.6 to 3.2 eV too high.", "Energies are from the Fermi level, and states are counted down to −12 eV, or −17 for Zn 3d and Al 3p. A shell may have gaps between its marks, so its centre is a mean and needn't be a level. Weight in a distant band can pull a mark far out, and the centre too.", "Densities of states are of both spins, and are converged to about 5%, except beside narrow peaks and in dips. Those at the Fermi level are averaged over about 0.1 eV, so beside a steep edge they take in its tail.", "These states are calculated without spin–orbit coupling, which would split Au 5d."], "caution": "Some of these results are doubtful; see the notes after them.", "values": {"filled_shells": {"Au 5d": {"electrons_per_atom": 9.7, "centre_eV": -4.99, "lower_mark_eV": -6.8, "upper_mark_eV": -3.4}, "Zn 3d": {"electrons_per_atom": 10.0, "centre_eV": -7.89, "lower_mark_eV": -8.3, "upper_mark_eV": -6.7}, "Al 3p": {"electrons_per_atom": 2.6, "centre_eV": -4.15, "lower_mark_eV": -7.9, "upper_mark_eV": -0.6}}, "states_at_the_fermi_level_per_eV_per_atom": 0.3, "mean_states_per_eV_per_atom_in_ranges_from_the_fermi_level": {"−1.5 to 0 eV": 0.27, "−0.3 to 0 eV": 0.29, "0 to 0.3 eV": 0.29, "0 to 1.5 eV": 0.28}, "shares_at_the_fermi_level_percent": {"Al 3p": 25, "Au 5d": 17, "Zn 3d": 1, "the rest": 58}, "states_at_the_fermi_level_per_eV_per_atom_of_its_element": {"Au 5d": 0.084, "Zn 3d": 0.007, "Al 3p": 0.49}}, "structure": {"cell": {"a": 7.365, "b": 13.282, "c": 4.573}, "sites": [["Au", "4i", 0, 0.1772, 0], ["Au", "4i", 0, 0.3877, 0], ["Au", "8q", 0.2026, 0.1118, 0.5], ["Zn", "2c", 0.5, 0, 0.5], ["Zn", "4g", 0.187, 0, 0], ["Al", "4j", 0, 0.2793, 0.5]], "relaxed_in": "r²SCAN", "starting_structure": "a calculated one from the Alexandria database"}, "ground_state": {"method": "r²SCAN", "program": "our DFT code", "energy_above_hull_meV_per_atom": 34, "magnetic_order": "none"}, "notes_on_the_results": {"notes": ["Within 1.5 eV of the Fermi level the density of states, per eV and atom and averaged over about 0.1 eV, is highest (0.31) at the lower end of that range. Within 1.5 eV of the Fermi level it is lowest (0.24) at the upper end of that range.", "The rest of the states lies in shells that aren't named, such as most elements' outer s, or in no orbital, as between the atoms. At the Fermi level it is so large that the named shells are a poor description. Most metals' empty p shells aren't projected on, so their neighbours' counts and shares take in part of that weight."]}, "run_times": {"this_property": ["Our DFT code, r²SCAN single point with density of states (13 atoms, 288 k-points, 1,400-point k-mesh for the density of states): 78 s on 16 vCPUs (Intel Xeon)."]}}